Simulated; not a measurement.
{"formula": "LaRuB4", "space_group": "Pbam", "property": "relaxed structure and formation energy", "method": {"name": "r²SCAN", "program": "dft", "known_error": "On alloys and other crystals with few anions or none in our tests, it missed measured formation enthalpies by 0.05 eV per atom and volumes by 1.5% on average. Its competing phases and elements may have used any of our builds. Put on one zero, their energies agreed within 0.13 meV per atom in nine of ten, but about one magnetic run in fifty ended in another state."}, "notes": ["A learned potential took the relaxation's first steps, and DFT finished it. No distortion of lower symmetry was looked for, except any that an order of spins or orbitals brings, so the crystal may be unstable against one.", "The hull is built from a list of measured and predicted phases of these elements, in the same method. Most of those were relaxed by a learned potential and then loosely by DFT, which in a few left the potential's cell as it was.", "In our tests the cohesive energies of 22 transition metals missed by 0.4 eV per atom on average, and a compound carries its elements' errors in proportion.", "The states at the Fermi level are averaged over about 0.1 eV.", "A label such as B1 counts that element's sites, in the structure's order.", "The formation energy is relative to double hcp La, hcp Ru and α-rhombohedral B.", "Our list of phases has no other structure of this formula, so none was compared."], "structure": {"cell": {"a": 6.115, "b": 11.851, "c": 3.69}, "sites": [["La", "4g", 0.1255, 0.1508, 0], ["Ru", "4g", 0.1365, 0.4092, 0], ["B", "4h", 0.0229, 0.686, 0.5], ["B", "4h", 0.1091, 0.5444, 0.5], ["B", "4h", 0.1438, 0.9683, 0.5], ["B", "4h", 0.2217, 0.8188, 0.5]], "relaxed_in": "r²SCAN", "before_relaxation": {"source": "a calculated one from the Alexandria database", "space_group": "Pbam", "cell": {"a": 6.116, "b": 11.85, "c": 3.693}, "sites": [["La", "4g", 0.1263, 0.1505, 0], ["Ru", "4g", 0.1374, 0.4089, 0], ["B", "4h", 0.0233, 0.6869, 0.5], ["B", "4h", 0.1093, 0.5447, 0.5], ["B", "4h", 0.1423, 0.9685, 0.5], ["B", "4h", 0.2204, 0.818, 0.5]]}}, "values": {"formation_energy_eV_per_atom": -0.519, "energy_above_hull_meV_per_atom": 95, "cohesive_energy_eV_per_atom": 6.35, "band_gap_eV": 0.0, "states_at_fermi_level_per_eV_per_atom": 0.12, "unenhanced_sommerfeld_coefficient_mJ_per_K2_per_mol_of_atoms": 0.28, "density_g_per_cm3": 7.03, "volume_Å3_per_atom": 11.14, "magnetic_order": "none", "dimensions_of_bonding": 3, "is_polar": false, "nearest_neighbours_Å": {"B–B": 1.7, "Ru–B": 2.3, "La–B": 2.76}, "neighbours": {"La": "14 B at 2.76 to 2.87 Å, 4 Ru at 3.06 to 3.21 Å and 5 La (2 at 3.69, 2 at 3.86 and 1 at 3.89 Å)", "Ru": "10 B at 2.30 to 2.45 Å, 1 Ru at 2.72 Å and 4 La at 3.06 to 3.21 Å", "B1": "3 B (1 at 1.76, 1 at 1.84 and 1 at 1.99 Å), 2 Ru at 2.37 Å and 4 La (2 at 2.82 and 2 at 2.86 Å)", "B2": "3 B (1 at 1.70 and 2 at 1.76 Å), 4 Ru (2 at 2.44 and 2 at 2.45 Å) and 2 La at 2.76 Å", "B3": "3 B (1 at 1.76, 1 at 1.84 and 1 at 1.91 Å), 2 Ru at 2.39 Å and 4 La (2 at 2.84 and 2 at 2.85 Å)", "B4": "3 B (2 at 1.84 and 1 at 1.99 Å), 2 Ru at 2.30 Å and 4 La (2 at 2.84 and 2 at 2.87 Å)"}, "lowest_mixture_of_other_formulas": [{"formula": "LaB6", "space_group": "Pm-3m", "share_of_atoms": 0.583, "formation_energy_eV_per_atom": -0.628, "structure_is_from": "the Materials Project"}, {"formula": "LaRu2B2", "space_group": "Fddd", "share_of_atoms": 0.417, "formation_energy_eV_per_atom": -0.593, "structure_is_by_analogy": true}], "energy_above_that_mixture_meV_per_atom": 95}, "notes_on_the_results": {"notes": ["The relaxed crystal is itself among the listed phases, one built by analogy with a form of GdRuB₄.", "No lower state came from starting with parallel spins."]}, "run_times": {"relaxation_and_ground_state": ["The learned potential PET-MAD, first guess at the structure, which DFT may not use (24 atoms): 12 s on 4 vCPUs (Intel Xeon).", "r²SCAN single point, 2 runs (24 atoms): 14 s (112 k-points, light settings) and 25 s (32 k-points, spin-polarised) on 4 vCPUs.", "r²SCAN single point, 3 runs (24 atoms): from 8 s (112 k-points, spin-polarised, light settings) to 33 s (324 k-points) on 16 vCPUs, summing to 52 s.", "r²SCAN relaxation (24 atoms, 162 k-points, 6 steps): 19 s on 16 vCPUs (AMD EPYC).", "r²SCAN single point with band energies (24 atoms, 180 k-points, bands at 180 k-points): 18 s on 16 vCPUs (AMD EPYC).", "Together these used 27 vCPU-minutes."]}}